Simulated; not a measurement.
{"series": "Reduction of W(V) with only water's ligands, at a net charge of q, to W(IV), with a proton for each electron", "what_changes": "the net charge q, by protons", "about": "These values are gathered from the members' own records, and the series may have further members that aren't given here. A pair of members is compared in the methods that have both. The methods disagree on it if two put it in opposite orders, each by more than any stated margin, and it's otherwise too close to tell if one is within that margin. Signs are counted likewise. A percentage is null where the mean size is within the margin. Agreement between methods doesn't show that they're right.", "quantities": [{"quantity": "standard potential against the hydrogen electrode, in V, with 12 outer waters", "methods_and_checks": ["Single points in def2-TZVPD and SMD water, with any CCSD(T) in a local approximation (DLPNO) and near its basis limit, on B3LYP-D4's structures and vibrations of the lowest forms that a learned potential proposed, at 25 °C. Any CCSD(T) has ωB97M-V's outer waters. All methods share their arrangements, which scatter by about 6 kJ/mol a solute, so small differences between members may be chance. Against 76 potentials that were measured, or follow from measured constants, ωB97M-V's values with 12 outer waters were 0.20 V off on average (34% of their mean size), with a mean error of +0.12. The other methods' average misses were: PBE0-D3(BJ) 0.19, r²SCAN-D4 0.31, CCSD(T) 0.08 (on 12). Between like-charged cases that differ only in the ion or the ligand, the 104 changes were off by 35% of their measured mean size, and 96% of the 83 of 0.2 V or more had the right sign. Within one oxidation state, the 46 changes were off by 14% of their measured mean size, and 100% of the 35 of 0.2 V or more had the right sign. The check of ωB97M-V, whose marks were 0.3 V, 50% and 85%, was passed."], "members": [{"member": "q = +2", "note": "[WO(OH)(H₂O)₄]²⁺ + H⁺ + e⁻ ⇌ [W(OH)₂(H₂O)₄]²⁺.", "ωB97M-V": -0.53, "PBE0-D3(BJ)": -0.59, "r²SCAN-D4": -0.84}, {"member": "q = +1", "note": "[WO(OH)₂(H₂O)₃]⁺ + H⁺ + e⁻ ⇌ [W(OH)₃(H₂O)₃]⁺.", "ωB97M-V": -0.72, "PBE0-D3(BJ)": -0.77, "r²SCAN-D4": -0.99}, {"member": "q = 0", "note": "[WO(OH)₃(H₂O)₂] + H⁺ + e⁻ ⇌ [W(OH)₄(H₂O)₂].", "ωB97M-V": -0.83, "PBE0-D3(BJ)": -0.87, "r²SCAN-D4": -1.1}, {"member": "q = −1", "note": "[WO(OH)₄(H₂O)]⁻ + H⁺ + e⁻ ⇌ [W(OH)₅(H₂O)]⁻.", "ωB97M-V": -0.94, "PBE0-D3(BJ)": -0.97, "r²SCAN-D4": -1.18}], "agreement": {"margin": 0.05, "all methods": {"on_each_member's_sign": {"agree": 4, "disagree": 0}, "on_each_pair's_order": {"agree": 6, "disagree": 0}}, "PBE0-D3(BJ) against ωB97M-V": {"on_each_member's_sign": {"agree": 4, "disagree": 0}, "on_each_pair's_order": {"agree": 6, "disagree": 0}, "mean_difference": -0.045, "mean_absolute_difference_as_percent_of_the_mean_size": 6.0, "mean_absolute_difference_in_changes_between_members_as_percent_of_their_mean_size": 7.5}, "r²SCAN-D4 against ωB97M-V": {"on_each_member's_sign": {"agree": 4, "disagree": 0}, "on_each_pair's_order": {"agree": 6, "disagree": 0}, "mean_difference": -0.273, "mean_absolute_difference_as_percent_of_the_mean_size": 36.1, "mean_absolute_difference_in_changes_between_members_as_percent_of_their_mean_size": 15.7}}}, {"quantity": "standard potential against the hydrogen electrode, in V, with no outer waters", "methods_and_checks": ["Single points in def2-TZVPD and SMD water, with any CCSD(T) in a local approximation (DLPNO) and near its basis limit, on B3LYP-D4's structures and vibrations of the lowest forms that a learned potential proposed, at 25 °C. Each species' form was chosen by ωB97M-V, allowing for outer waters, and so needn't be its lowest without them, or in another method. Against 76 potentials that were measured, or follow from measured constants, ωB97M-V's values with no outer waters were 0.47 V off on average (83% of their mean size), with a mean error of +0.43. The other methods' average misses were: PBE0-D3(BJ) 0.36, r²SCAN-D4 0.27, LC-ωPBE-D3(BJ) 0.44, CCSD(T) 0.29 (on 12). Between like-charged cases that differ only in the ion or the ligand, the 104 changes were off by 29% of their measured mean size, and 99% of the 83 of 0.2 V or more had the right sign. Within one oxidation state, the 46 changes were off by 18% of their measured mean size, and 100% of the 35 of 0.2 V or more had the right sign. The check of ωB97M-V, whose marks were 0.3 V, 50% and 85%, was missed."], "members": [{"member": "q = +2", "note": "[WO(OH)(H₂O)₄]²⁺ + H⁺ + e⁻ ⇌ [W(OH)₂(H₂O)₄]²⁺.", "ωB97M-V": -0.4, "PBE0-D3(BJ)": -0.44, "r²SCAN-D4": -0.66, "LC-ωPBE-D3(BJ)": -0.33}, {"member": "q = +1", "note": "[WO(OH)₂(H₂O)₃]⁺ + H⁺ + e⁻ ⇌ [W(OH)₃(H₂O)₃]⁺.", "ωB97M-V": -0.61, "PBE0-D3(BJ)": -0.67, "r²SCAN-D4": -0.9, "LC-ωPBE-D3(BJ)": -0.54}, {"member": "q = 0", "note": "[WO(OH)₃(H₂O)₂] + H⁺ + e⁻ ⇌ [W(OH)₄(H₂O)₂].", "ωB97M-V": -0.85, "PBE0-D3(BJ)": -0.91, "r²SCAN-D4": -1.12, "LC-ωPBE-D3(BJ)": -0.8}, {"member": "q = −1", "note": "[WO(OH)₄(H₂O)]⁻ + H⁺ + e⁻ ⇌ [W(OH)₅(H₂O)]⁻.", "ωB97M-V": -1.21, "PBE0-D3(BJ)": -1.31, "r²SCAN-D4": -1.51, "LC-ωPBE-D3(BJ)": -1.17}], "agreement": {"margin": 0.05, "all methods": {"on_each_member's_sign": {"agree": 4, "disagree": 0}, "on_each_pair's_order": {"agree": 6, "disagree": 0}}, "PBE0-D3(BJ) against ωB97M-V": {"on_each_member's_sign": {"agree": 4, "disagree": 0}, "on_each_pair's_order": {"agree": 6, "disagree": 0}, "mean_difference": -0.065, "mean_absolute_difference_as_percent_of_the_mean_size": 8.5, "mean_absolute_difference_in_changes_between_members_as_percent_of_their_mean_size": 6.7}, "r²SCAN-D4 against ωB97M-V": {"on_each_member's_sign": {"agree": 4, "disagree": 0}, "on_each_pair's_order": {"agree": 6, "disagree": 0}, "mean_difference": -0.28, "mean_absolute_difference_as_percent_of_the_mean_size": 36.5, "mean_absolute_difference_in_changes_between_members_as_percent_of_their_mean_size": 5.2}, "LC-ωPBE-D3(BJ) against ωB97M-V": {"on_each_member's_sign": {"agree": 4, "disagree": 0}, "on_each_pair's_order": {"agree": 6, "disagree": 0}, "mean_difference": 0.0575, "mean_absolute_difference_as_percent_of_the_mean_size": 7.5, "mean_absolute_difference_in_changes_between_members_as_percent_of_their_mean_size": 4.1}}}]}